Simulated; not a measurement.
{"series": "Guests making the same hops into vacancies of amorphous W₆₄B₂₀N₁₆: hop 1, between sites of W", "what_changes": "the guest", "about": "These values are gathered from the members' own records, and the series may have further members that aren't given here. A pair of members is compared in the methods that have both. The methods disagree on it if two put it in opposite orders, each by more than any stated margin, and it's otherwise too close to tell if one is within that margin. Signs are counted likewise. A percentage is null where the mean size is within the margin. Agreement between methods doesn't show that they're right.", "quantities": [{"quantity": "the energy of putting the guest on that site, against both elements, in eV", "methods_and_checks": ["Plane-wave PAW DFT, on paths that a learned potential proposed, in cells of 100 to 120 atoms that learned potentials quenched. The other methods are single points on them, and PBEsol's and RPBE's are scaled to their own volumes. This sort of host hasn't been checked. In metallic glasses, changes between guests in the main method's mean activation over the host's own atom missed those in measured activation energies of diffusion by 105% of their size. Sites differ, and one guest's barriers in one host scatter by a median 60% of their mean."], "members": [{"member": "Li", "r²SCAN": -0.02, "PBEsol": 0.21, "RPBE": 0.04}, {"member": "Be", "r²SCAN": 0.13, "PBEsol": 0.19, "RPBE": 0.12}, {"member": "B", "r²SCAN": 1.11, "PBEsol": 1.27, "RPBE": 1.08}, {"member": "Na", "r²SCAN": 1.72, "PBEsol": 2.08, "RPBE": 1.96}, {"member": "Mg", "r²SCAN": 0.37, "PBEsol": 0.55, "RPBE": 0.49}, {"member": "Al", "r²SCAN": -0.19, "PBEsol": -0.1, "RPBE": -0.1}, {"member": "Si", "r²SCAN": 0.37, "PBEsol": 0.16, "RPBE": 0.36}, {"member": "P", "r²SCAN": 0.81, "PBEsol": 0.54, "RPBE": 0.8}, {"member": "K", "r²SCAN": 4.21, "PBEsol": 4.27, "RPBE": 4.52}, {"member": "Ti", "r²SCAN": -1.52, "PBEsol": -1.35, "RPBE": -1.3}, {"member": "V", "r²SCAN": -1.12, "PBEsol": -0.98, "RPBE": -0.98}, {"member": "Cr"}, {"member": "Mn"}, {"member": "Fe"}, {"member": "Co"}, {"member": "Ni"}, {"member": "Cu", "r²SCAN": 0.67, "PBEsol": 0.73, "RPBE": 0.69}, {"member": "Zn", "PBEsol": 0.95, "RPBE": 0.97}, {"member": "Ga", "r²SCAN": 0.86, "PBEsol": 0.81, "RPBE": 0.91}, {"member": "Ge", "r²SCAN": 1.37, "PBEsol": 1.1, "RPBE": 1.25}, {"member": "Y", "r²SCAN": -0.33, "PBEsol": -0.31, "RPBE": -0.19}, {"member": "Zr", "r²SCAN": -1.21, "PBEsol": -1.1, "RPBE": -1.04}, {"member": "Nb", "r²SCAN": -0.81, "PBEsol": -0.68, "RPBE": -0.67}, {"member": "Mo", "r²SCAN": -0.31, "PBEsol": -0.28, "RPBE": -0.28}, {"member": "Ru", "r²SCAN": -0.29, "PBEsol": -0.18, "RPBE": -0.25}, {"member": "Rh", "r²SCAN": -0.36, "PBEsol": -0.27, "RPBE": -0.31}, {"member": "Pd", "r²SCAN": 0.33, "PBEsol": 0.34, "RPBE": 0.34}, {"member": "Ag", "r²SCAN": 2.0, "PBEsol": 1.96, "RPBE": 1.99}, {"member": "In", "r²SCAN": 2.22, "PBEsol": 2.22, "RPBE": 2.36}, {"member": "Sn", "r²SCAN": 2.29, "PBEsol": 2.18, "RPBE": 2.28}, {"member": "Sb", "r²SCAN": 2.69, "PBEsol": 2.41, "RPBE": 2.58}, {"member": "La", "r²SCAN": 1.29, "PBEsol": 1.14, "RPBE": 1.24}, {"member": "Hf", "r²SCAN": -1.17, "PBEsol": -1.03, "RPBE": -0.95}, {"member": "Ta", "r²SCAN": -0.86, "PBEsol": -0.73, "RPBE": -0.73}, {"member": "Re", "r²SCAN": -0.09, "PBEsol": -0.02, "RPBE": -0.04}, {"member": "Ir", "r²SCAN": -0.16, "PBEsol": -0.05, "RPBE": -0.12}, {"member": "Pt", "r²SCAN": 0.17, "PBEsol": 0.23, "RPBE": 0.19}, {"member": "Au", "r²SCAN": 1.8, "PBEsol": 1.73, "RPBE": 1.75}, {"member": "Bi", "r²SCAN": 4.07, "PBEsol": 3.68, "RPBE": 3.85}]}, {"quantity": "the guest's binding to the vacancy, positive where they attract, in eV", "methods_and_checks": ["Plane-wave PAW DFT, on paths that a learned potential proposed, in cells of 100 to 120 atoms that learned potentials quenched. The other methods are single points on them, and PBEsol's and RPBE's are scaled to their own volumes. This sort of host hasn't been checked. In metallic glasses, changes between guests in the main method's mean activation over the host's own atom missed those in measured activation energies of diffusion by 105% of their size. Sites differ, and one guest's barriers in one host scatter by a median 60% of their mean."], "members": [{"member": "Li", "r²SCAN": 0.53, "PBEsol": 0.45, "RPBE": 0.53}, {"member": "Be", "r²SCAN": -0.06, "PBEsol": -0.17, "RPBE": -0.01}, {"member": "B", "note": "The guest's places with and without the vacancy are 1.5 Å apart, so the difference between two sites might count as binding."}, {"member": "Na", "r²SCAN": 0.98, "PBEsol": 0.93, "RPBE": 0.99}, {"member": "Mg", "r²SCAN": 0.72, "PBEsol": 0.66, "RPBE": 0.73}, {"member": "Al", "note": "Its record lists a doubt.", "r²SCAN": -0.1, "PBEsol": -0.12, "RPBE": -0.05}, {"member": "Si", "r²SCAN": -0.26, "PBEsol": -0.26, "RPBE": -0.13}, {"member": "P", "note": "The guest's places with and without the vacancy are 1.1 Å apart, so the difference between two sites might count as binding."}, {"member": "K", "note": "The guest's places with and without the vacancy are 1.6 Å apart, so the difference between two sites might count as binding."}, {"member": "Ti", "r²SCAN": 0.41, "PBEsol": 0.43, "RPBE": 0.45}, {"member": "V", "r²SCAN": 0.02, "PBEsol": 0.0, "RPBE": 0.06}, {"member": "Cr"}, {"member": "Mn"}, {"member": "Fe"}, {"member": "Co"}, {"member": "Ni"}, {"member": "Cu", "r²SCAN": 0.37, "PBEsol": 0.28, "RPBE": 0.41}, {"member": "Zn", "r²SCAN": 0.46, "PBEsol": 0.4, "RPBE": 0.54}, {"member": "Ga", "r²SCAN": 0.33, "PBEsol": 0.3, "RPBE": 0.41}, {"member": "Ge", "r²SCAN": 0.39, "PBEsol": 0.34, "RPBE": 0.44}, {"member": "Y", "r²SCAN": 0.84, "PBEsol": 0.78, "RPBE": 0.82}, {"member": "Zr", "note": "Its record lists a doubt.", "r²SCAN": 0.65, "PBEsol": 0.67, "RPBE": 0.65}, {"member": "Nb", "r²SCAN": 0.4, "PBEsol": 0.43, "RPBE": 0.43}, {"member": "Mo", "r²SCAN": 0.07, "PBEsol": 0.04, "RPBE": 0.06}, {"member": "Ru", "r²SCAN": -0.06, "PBEsol": -0.04, "RPBE": 0.03}, {"member": "Rh", "r²SCAN": 0.31, "PBEsol": 0.26, "RPBE": 0.35}, {"member": "Pd", "r²SCAN": 0.6, "PBEsol": 0.55, "RPBE": 0.62}, {"member": "Ag", "PBEsol": 0.84, "RPBE": 0.92}, {"member": "In", "r²SCAN": 0.92, "RPBE": 0.94}, {"member": "Sn", "r²SCAN": 0.78, "PBEsol": 0.81, "RPBE": 0.85}, {"member": "Sb", "note": "Its record lists a doubt.", "r²SCAN": 0.88, "PBEsol": 0.88, "RPBE": 0.93}, {"member": "La", "note": "The guest's places with and without the vacancy are 1.5 Å apart, so the difference between two sites might count as binding."}, {"member": "Hf", "note": "The guest's places with and without the vacancy are 1.8 Å apart, so the difference between two sites would count as binding."}, {"member": "Ta", "r²SCAN": 0.24, "PBEsol": 0.28, "RPBE": 0.26}, {"member": "Re", "r²SCAN": -0.41, "PBEsol": -0.42, "RPBE": -0.39}, {"member": "Ir", "r²SCAN": 0.24, "PBEsol": 0.21, "RPBE": 0.27}, {"member": "Pt", "r²SCAN": 0.57, "PBEsol": 0.53, "RPBE": 0.58}, {"member": "Au", "r²SCAN": 0.94, "PBEsol": 0.92, "RPBE": 0.98}, {"member": "Bi", "note": "The guest's places with and without the vacancy are 1.0 Å apart, so the difference between two sites might count as binding."}]}, {"quantity": "the hop's barrier, in eV", "methods_and_checks": ["Plane-wave PAW DFT, on paths that a learned potential proposed, in cells of 100 to 120 atoms that learned potentials quenched. The other methods are single points on them, and PBEsol's and RPBE's are scaled to their own volumes. This sort of host hasn't been checked. In metallic glasses, changes between guests in the main method's mean activation over the host's own atom missed those in measured activation energies of diffusion by 105% of their size. Sites differ, and one guest's barriers in one host scatter by a median 60% of their mean."], "members": [{"member": "Li", "r²SCAN": 0.2, "PBEsol": 0.17, "RPBE": 0.18}, {"member": "Be", "r²SCAN": 0.41, "PBEsol": 0.3, "RPBE": 0.38}, {"member": "B", "r²SCAN": 0.46, "PBEsol": 0.46, "RPBE": 0.44}, {"member": "Na", "note": "From both sites the guest relaxed to within 1 Å of one place, so it makes no hop between them."}, {"member": "Mg", "r²SCAN": 0.22, "PBEsol": 0.17, "RPBE": 0.18}, {"member": "Al", "note": "Its record lists a doubt.", "PBEsol": 0.11, "RPBE": 0.12}, {"member": "Si", "r²SCAN": 0.57, "PBEsol": 0.43, "RPBE": 0.5}, {"member": "P", "r²SCAN": 0.85, "PBEsol": 0.78, "RPBE": 0.76}, {"member": "K", "note": "From both sites the guest relaxed to within 1 Å of one place, so it makes no hop between them."}, {"member": "Ti", "r²SCAN": 0.12, "PBEsol": 0.02, "RPBE": 0.06}, {"member": "V", "PBEsol": 0.78, "RPBE": 0.77}, {"member": "Cr"}, {"member": "Mn"}, {"member": "Fe"}, {"member": "Co"}, {"member": "Ni"}, {"member": "Cu", "r²SCAN": 0.38, "PBEsol": 0.36, "RPBE": 0.35}, {"member": "Zn", "r²SCAN": 0.17, "RPBE": 0.17}, {"member": "Ga", "r²SCAN": 0.37, "PBEsol": 0.33, "RPBE": 0.35}, {"member": "Ge", "r²SCAN": 0.4, "PBEsol": 0.29, "RPBE": 0.33}, {"member": "Y", "note": "From both sites the guest relaxed to within 1 Å of one place, so it makes no hop between them."}, {"member": "Zr", "note": "Its record lists a doubt.", "r²SCAN": 0.29, "PBEsol": 0.26, "RPBE": 0.18}, {"member": "Nb", "r²SCAN": 0.16, "PBEsol": 0.03, "RPBE": 0.08}, {"member": "Mo", "r²SCAN": 0.73, "PBEsol": 0.56, "RPBE": 0.53}, {"member": "Ru", "r²SCAN": 1.06, "RPBE": 0.94}, {"member": "Rh", "r²SCAN": 1.05, "RPBE": 0.92}, {"member": "Pd", "r²SCAN": 0.7, "PBEsol": 0.66, "RPBE": 0.63}, {"member": "Ag", "r²SCAN": 0.34, "PBEsol": 0.33, "RPBE": 0.32}, {"member": "In", "r²SCAN": 0.23, "PBEsol": 0.17, "RPBE": 0.19}, {"member": "Sn", "r²SCAN": 0.27, "PBEsol": 0.17, "RPBE": 0.21}, {"member": "Sb", "note": "Its record lists a doubt.", "r²SCAN": 0.15, "PBEsol": 0.05, "RPBE": 0.11}, {"member": "La", "note": "From both sites the guest relaxed to within 1 Å of one place, so it makes no hop between them."}, {"member": "Hf", "note": "From both sites the guest relaxed to within 1 Å of one place, so it makes no hop between them."}, {"member": "Ta", "r²SCAN": 0.21, "PBEsol": 0.07, "RPBE": 0.12}, {"member": "W", "r²SCAN": 1.01, "PBEsol": 0.71, "RPBE": 0.78}, {"member": "Re", "r²SCAN": 0.94, "PBEsol": 0.69, "RPBE": 0.74}, {"member": "Ir", "r²SCAN": 1.28, "PBEsol": 1.06, "RPBE": 1.1}, {"member": "Pt", "r²SCAN": 0.98, "PBEsol": 0.87, "RPBE": 0.85}, {"member": "Au", "r²SCAN": 0.57, "PBEsol": 0.57, "RPBE": 0.54}, {"member": "Bi", "note": "The guest hardly rests at its start, as its path rises by under 0.05 eV, on the band or in the single points."}]}, {"quantity": "the energy of forming the vacancy beside the guest and making the hop, over that for the host's own atom, in eV", "methods_and_checks": ["Plane-wave PAW DFT, on paths that a learned potential proposed, in cells of 100 to 120 atoms that learned potentials quenched. The other methods are single points on them, and PBEsol's and RPBE's are scaled to their own volumes. This sort of host hasn't been checked. In metallic glasses, changes between guests in the main method's mean activation over the host's own atom missed those in measured activation energies of diffusion by 105% of their size. Sites differ, and one guest's barriers in one host scatter by a median 60% of their mean."], "members": [{"member": "Li", "r²SCAN": -1.33, "PBEsol": -0.99, "RPBE": -1.12}, {"member": "Be", "r²SCAN": -0.54, "PBEsol": -0.25, "RPBE": -0.38}, {"member": "B", "note": "The guest's places with and without the vacancy are 1.5 Å apart, so the difference between two sites might count as binding."}, {"member": "Na", "note": "From both sites the guest relaxed to within 1 Å of one place, so it makes no hop between them."}, {"member": "Mg", "r²SCAN": -1.51, "PBEsol": -1.21, "RPBE": -1.33}, {"member": "Al", "note": "Its record lists a doubt.", "r²SCAN": -0.77, "PBEsol": -0.49, "RPBE": -0.61}, {"member": "Si", "r²SCAN": -0.18, "PBEsol": -0.02}, {"member": "P", "note": "The guest's places with and without the vacancy are 1.1 Å apart, so the difference between two sites might count as binding."}, {"member": "K", "note": "From both sites the guest relaxed to within 1 Å of one place, so it makes no hop between them."}, {"member": "Ti", "r²SCAN": -1.3, "PBEsol": -1.13, "RPBE": -1.17}, {"member": "V", "PBEsol": 0.07, "RPBE": -0.06}, {"member": "Cr"}, {"member": "Mn"}, {"member": "Fe"}, {"member": "Co"}, {"member": "Ni"}, {"member": "Cu", "r²SCAN": -0.99, "PBEsol": -0.63, "RPBE": -0.83}, {"member": "Zn", "r²SCAN": -1.3, "PBEsol": -0.96, "RPBE": -1.15}, {"member": "Ga", "r²SCAN": -0.97, "PBEsol": -0.69, "RPBE": -0.84}, {"member": "Ge", "r²SCAN": -1.0, "PBEsol": -0.76, "RPBE": -0.88}, {"member": "Y", "note": "From both sites the guest relaxed to within 1 Å of one place, so it makes no hop between them."}, {"member": "Zr", "note": "Its record lists a doubt.", "r²SCAN": -1.37, "PBEsol": -1.12, "RPBE": -1.25}, {"member": "Nb", "r²SCAN": -1.25, "PBEsol": -1.11, "RPBE": -1.13}, {"member": "Mo", "r²SCAN": -0.35, "PBEsol": -0.19, "RPBE": -0.31}, {"member": "Ru", "r²SCAN": 0.11, "PBEsol": 0.22, "RPBE": 0.13}, {"member": "Rh", "r²SCAN": -0.27, "PBEsol": -0.08, "RPBE": -0.21}, {"member": "Pd", "r²SCAN": -0.9, "PBEsol": -0.6, "RPBE": -0.77}, {"member": "Ag", "r²SCAN": -1.56, "PBEsol": -1.23, "RPBE": -1.38}, {"member": "In", "r²SCAN": -1.7, "PBEsol": -1.42, "RPBE": -1.53}, {"member": "Sn", "r²SCAN": -1.52, "PBEsol": -1.35, "RPBE": -1.42}, {"member": "Sb", "note": "Its record lists a doubt.", "PBEsol": -1.53, "RPBE": -1.6}, {"member": "La", "note": "From both sites the guest relaxed to within 1 Å of one place, so it makes no hop between them."}, {"member": "Hf", "note": "From both sites the guest relaxed to within 1 Å of one place, so it makes no hop between them."}, {"member": "Ta", "r²SCAN": -1.03, "PBEsol": -0.92, "RPBE": -0.92}, {"member": "Re", "r²SCAN": 0.34, "PBEsol": 0.39, "RPBE": 0.36}, {"member": "Ir", "r²SCAN": 0.03, "RPBE": 0.06}, {"member": "Pt", "r²SCAN": -0.6, "PBEsol": -0.36, "RPBE": -0.5}, {"member": "Au", "r²SCAN": -1.37, "PBEsol": -1.07, "RPBE": -1.21}, {"member": "Bi", "note": "The guest hardly rests at its start, as its path rises by under 0.05 eV, on the band or in the single points."}]}]}